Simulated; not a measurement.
{"property": "capture of carriers at a defect's level", "host": "β-Ga₂O₃", "formula": "Ga2O3", "space_group": "C2/m", "defect": "S on a site of O next to a vacancy of O", "symbol": "S_O–v_O", "level": "(+1/0)", "lies_on": "site 1 of O's 3 kinds (3 Ga at a mean 1.91 Å in the crystal) and site 1 of O's 3 kinds (3 Ga at a mean 1.91 Å in the crystal)", "method": "Every value is calculated by DFT, and not measured, in our plane-wave PAW DFT code. Each is under its method's name: the screened hybrid HSE06; DD-r²SCAN, which is r²SCAN with a share of 1/ε∞ = 0.265 of unscreened exact exchange; the middle-range hybrid HISS; or plain r²SCAN, whose gap is too narrow. The cell has 170 sites, on r²SCAN's lattice, with one mean-value k-point and smooth cutoffs centred on 510 eV (HSE06 and HISS) and 540 eV (DD-r²SCAN and r²SCAN). Each charge's start came from a search of many sites, shapes and spins in r²SCAN and HSE06, on an earlier build. HSE06 relaxed those starts. To find two states that a downhill path joins, one charge's structure is then given the other charge and relaxed. Each method relaxed both states at those spins, and followed each along the line through the minima, with closed shells kept unpolarised. Lower electronic states were searched for at both minima's structures, and not at the other points. The points take a looser SCF tolerance than the default, which moved a test's energy by under 0.2 meV. Where the carrier leaves its orbital on the defect, the difference of the two curves is extended as a straight line. Levels have Kumagai and Oba's correction (Phys. Rev. B 89, 195205), and count from that method's own band edges. The ions beyond the cell are added, as a second vibration that a point charge displaces, to the relaxation energies, Huang–Rhys factors, light, barriers and cross-sections. Cross-sections follow Alkauskas, Yan and Van de Walle (Phys. Rev. B 90, 075202), on each method's anharmonic curves. All take HSE06's electron–phonon coupling with the bands within 26 meV of the edge, uncorrected for the cell's charge, and a point charge's Sommerfeld factor at HSE06's harmonic mean mass. That analysis is by our own code. There is no spin–orbit coupling, dispersion term, vibrational entropy or narrowing of the gap by vibrations.", "lab_check": {"result": "This kind missed most of the marks that were set before it was compared with measurements. Only its levels passed. The figures are HSE06's, mostly for Si, Ge and GaN, and no gate oxide or silicon nitride was checked.", "levels": "Passed in HSE06 and DD-r²SCAN, and missed in the other two. 55 of 57 were found, and missed by 0.13 eV on average (10% of the gap), and by up to 0.67. DD-r²SCAN's missed by 0.13, HISS's by 0.18 and r²SCAN's by 0.28. Differences within a host missed by 0.14 eV, which is 90% of their mean size, though those over 0.2 eV had the right sign in 93% of pairs. The only three in oxides (Ga₂O₃ and ZnO) were all about 0.4 eV too shallow (34 to 71% of their depth). HSE06's gaps of GaN and AlN are 8% too narrow, and the other hybrids' 5 to 16% too wide. Oxides' gaps may be further off.", "relaxation_energies": "Missed. 20 were too large by 0.17 eV on average (53% of the measured mean), as an offset and not a factor, and the other hybrids' were larger still. In GaN about 0.07 eV of that comes from how the measured ones are defined. Changes within a host were good to 28%, and those over 0.1 eV had the right sign in 96% of pairs. Ten phonon energies were 37% too low, largely as they leave out the ions beyond the cell.", "light": "Missed. All 16 energies were too low, by 0.45 eV on average (17%; DD-r²SCAN's missed by 12% and HISS's by 11%) and by up to 1.3 in ZnO, though changes over 0.2 eV within a host all had the right sign. Ten widths in GaN were within 11% on average, but their order was unreliable.", "cross_sections": "Missed badly. 30 of 44 got a value. The 16 that release under three times their relaxation energy were off by a median factor of 10, and by up to 10⁵. The other 14 were off by a median factor of about 6,000, and by up to 10¹⁰ or more, nearly all too low, as were all 7 at attractive centres.", "barriers": "Missed. The cross-sections' own had a value for only 11, which missed by 0.02 eV on average, or as much as their size. Of the 16 classical barriers on the curves, 8 were under 0.1 eV, and the rest were 0.12 to 2.3 eV. So a high barrier or a small cross-section here doesn't show that the real capture is slow."}, "known_error": "A random sample, of 69 levels of 25 defects, was repeated in HSE06 in a cell about twice as large, at one k-point. In gaps over 2 eV the levels moved by 0.3% of the gap on average, the relaxation energies by 1.5% of their mean and the barriers by 5% of theirs. In narrower gaps those were 1.3%, 7% and 27%, the last mostly in a few cases. Cross-sections typically moved under twofold, but at worst by over 10⁵ (in Ge). By the later, fuller set of those repeats, about one in nine distances between the minima, and one in seven Huang–Rhys factors, moved by 10% or more. Searching 26 crossings in all coordinates changed their barriers by about 20% of their mean, and lowered 5 by over 0.1 eV. In a small cell, VASP's HSE06 repeated 172 sums of the two relaxation energies to 0.3% of their mean in the wider gaps, and to 0.5% in the narrower. In one more it ended in another electronic state, and was 55% higher. A barrier that rests on an extended curve is rough. Searching 61 defects again, with three times the random moves, found a lower state at 7 of their 183 stable charges (4%).", "definitions": "Q is the mass-weighted distance along the straight line from the higher charge's minimum (x = 0) to the lower's (x = 1). A charge's relaxation energy is its energy at the other's structure above its own minimum. Its phonon energy is from the cell's curvature along Q about that minimum, and its Huang–Rhys factor counts the phonons in its relaxation. A barrier on the curves is the least classical energy at which the two states meet, with the carrier at its band's edge. Tunnelling or a crossing off the line can make a real activation energy far lower, and a repulsive centre's field adds to it. Marcus's is (released − λ)²/4λ, for the mean relaxation energy λ, where the two are within twofold. A capture is inverted if it releases more than the final charge's relaxation energy. Light's energies are vertical ones, between the level and that band's edge. They're given where they lie in the gap and both charges keep the carrier on the defect, and don't show that it glows. A width is at half height, for a Gaussian. It takes one vibration along the line for all those in the cell, and so is narrower than they would give wherever soft and stiff ones both take part. A cross-section is for direct capture by many phonons alone, into one final structure, and is the coefficient over √(3kT/m), with the density-of-states mass. It leaves out capture through excited or hydrogen-like states, other vibrations, Auger capture and light, so a real one can be far larger. The carrier is taken to be in its band, though many oxides trap holes by themselves. A host's atom between the sites, with an empty site beside it, has sometimes just swung aside by about 1 Å, with its bonds whole. A small v is a vacancy.", "notes_with_values_in_HSE06_unless_they_name_another_method": ["In this host HSE06 traps a hole with no defect, about 0.24 eV from its band's edge. So a defect binds one only by as much as its level is deeper than that.", "Some of these results are doubtful; see the notes after them."], "band_gap_eV": {"HSE06": 4.21, "DD-r²SCAN": 5.54, "HISS": 5.39, "r²SCAN": 3.02}, "level_above_valence_band_eV": {"HSE06": 2.96, "DD-r²SCAN": 3.8, "HISS": 3.68, "r²SCAN": 2.09}, "distance_between_the_minima_u½Å": {"HSE06": 5.3, "DD-r²SCAN": 5.87, "HISS": 6.29, "r²SCAN": 4.99}, "longest_move_of_an_atom_Å": {"HSE06": 0.53, "DD-r²SCAN": 0.61, "HISS": 0.67, "r²SCAN": 0.49}, "part_of_each_relaxation_energy_from_ions_beyond_the_cell_eV": 0.3, "states": [{"charge": 1, "net_spin_μB": 1, "structure_in_HSE06": "One S lies 0.54 Å from a 3-fold site of O, with 4 Ga at 2.19 to 2.78 Å and 2 O at 2.80 to 2.84 Å. A 3-fold site of O is empty, 2.61 Å from the S.", "relaxation_energy_eV": {"HSE06": 1.64, "DD-r²SCAN": 1.87, "HISS": 1.99, "r²SCAN": 1.45}, "phonon_energy_meV": {"HSE06": 24, "DD-r²SCAN": 26, "HISS": 27, "r²SCAN": 23}, "Huang_Rhys_factor": {"HSE06": 60.0, "DD-r²SCAN": 65.0, "HISS": 67.0, "r²SCAN": 54.0}}, {"charge": 0, "net_spin_μB": 0, "structure_in_HSE06": "One S lies 0.48 Å from a 3-fold site of O, with 3 Ga at 2.18 to 2.32 Å and 1 O at 2.80 Å. A 3-fold site of O is empty, 2.68 Å from the S. Of the host's other atoms, these have drawn together: Ga–Ga from 3.30 to 2.68 Å.", "relaxation_energy_eV": {"HSE06": 1.21, "DD-r²SCAN": 1.34, "HISS": 1.45, "r²SCAN": 1.08}, "phonon_energy_meV": {"HSE06": 23, "DD-r²SCAN": 23, "HISS": 24, "r²SCAN": 22}, "Huang_Rhys_factor": {"HSE06": 44.0, "DD-r²SCAN": 49.0, "HISS": 53.0, "r²SCAN": 39.0}}], "electron_capture": {"reaction": "S_O–v_O(+1) + e⁻ → S_O–v_O(0)", "centre": "attractive", "energy_released_eV": {"HSE06": 1.25, "DD-r²SCAN": 1.75, "HISS": 1.71, "r²SCAN": 0.93}, "barrier_on_the_curves_eV": {"HSE06": 0.0, "DD-r²SCAN": 0.08, "HISS": 0.03, "r²SCAN": 0.01}, "Marcus's_barrier_eV": {"HSE06": 0.01, "DD-r²SCAN": 0.0, "HISS": 0.0, "r²SCAN": 0.02}, "emitted_light_eV": {"DD-r²SCAN": 0.41, "HISS": 0.26}, "absorbed_light_that_frees_the_carrier_eV": {"HSE06": 2.89, "DD-r²SCAN": 3.61, "HISS": 3.69, "r²SCAN": 2.39}, "doubts_on_the_cross_section": "A value over 1.6e-13 cm² passes what s-wave scattering allows at 300 K, so it only shows that the capture is very fast.", "direct_multiphonon_cross_section_at_300_K_cm²": {"HSE06": 4.1e-12, "DD-r²SCAN": 7.4e-13, "HISS": 2.6e-12, "r²SCAN": 2.9e-12}, "its_range_among_the_hybrids_in_decades": 0.7, "in_HSE06": {"coupling_eV_per_u½Å": 0.11, "coupling_taken_at": "S_O–v_O(0)", "Sommerfeld_factor_at_300_K": 7.7, "coefficient_at_300_K_cm³_per_s": 9.1e-05, "cross_section_cm²": {"150 K": 8.9e-12, "450 K": 2.4e-12}, "its_activation_energy_near_300_K_eV": -0.03}}, "hole_capture": {"reaction": "S_O–v_O(0) + h⁺ → S_O–v_O(+1)", "centre": "neutral", "energy_released_eV": {"HSE06": 2.96, "DD-r²SCAN": 3.8, "HISS": 3.68, "r²SCAN": 2.09}, "barrier_rests_on_an_extended_curve_in": "r²SCAN", "Marcus's_barrier_eV": {"HSE06": 0.41, "DD-r²SCAN": 0.75, "HISS": 0.56, "r²SCAN": 0.13}, "emitted_light_eV": {"HSE06": 1.32, "DD-r²SCAN": 1.93, "HISS": 1.7, "r²SCAN": 0.64}, "its_width_at_0_K_eV": {"HSE06": 0.5, "DD-r²SCAN": 0.51, "HISS": 0.51, "r²SCAN": 0.48}, "absorbed_light_that_frees_the_carrier_eV": {"HSE06": 4.17, "DD-r²SCAN": 5.13, "HISS": 5.13}, "direct_multiphonon_cross_section_at_300_K_cm²": {"HSE06": 2e-19, "DD-r²SCAN": 1.2e-23, "HISS": 6.3e-22, "r²SCAN": 4.4e-16}, "its_range_among_the_hybrids_in_decades": 4.2, "in_HSE06": {"coupling_eV_per_u½Å": 0.0076, "coupling_taken_at": "S_O–v_O(+1)", "Sommerfeld_factor_at_300_K": 1.0, "coefficient_at_300_K_cm³_per_s": 1.2e-12, "cross_section_cm²": {"150 K": 3.6e-20, "450 K": 9.7e-19}, "its_activation_energy_near_300_K_eV": 0.09}}, "agreement_between_methods": {"the_level_lies": {"in the gap's upper half": "HSE06, DD-r²SCAN, HISS and r²SCAN"}, "the_lower_barrier_on_the_curves_is": {"the electron's": "HSE06, DD-r²SCAN, HISS and r²SCAN"}, "the_electron's_capture_is": {"inverted": "HSE06, DD-r²SCAN and HISS", "not inverted": "r²SCAN"}, "the_hole's_capture_is": {"inverted": "HSE06, DD-r²SCAN, HISS and r²SCAN"}, "range_of_λ_among_the_hybrids_as_percent_of_its_mean": 19}, "atoms_in_HSE06": {"orbital_that_takes_the_carrier": "By Löwdin's projections at x = 0.4 and one k-point, which can make like atoms differ, it has 31% on Ga1 (mostly p), 16% on Ga2 (mostly p), 6% on S1 (mostly p), 6% on O4 (mostly p) and 5% on Ga4 (mostly p), and 5% on the half of the atoms that is furthest from the defect.", "bonds_and_near_distances_that_change_most_Å_from_+1_to_0": ["Ga2–Ga1 3.432 → 2.677", "Ga2–O5 1.943 → 2.454", "Ga2–Ga4 3.328 → 3.090", "Ga2–O1 2.054 → 2.231", "Ga1–Ga4 3.546 → 3.374", "O5–Ga8 2.137 → 2.015", "Ga1–O2 1.895 → 1.987", "Ga7–O5 2.013 → 1.949", "O3–Ga2 1.903 → 1.964"], "shortest_distances_between_a_vacancy's_neighbours_Å": ["Ga–Ga 3.43 → 2.68 (3.30 in the perfect crystal)", "Ga–Ga 3.33 → 3.09 (3.04 in the perfect crystal)", "Ga–Ga 3.55 → 3.37 (3.30 in the perfect crystal)"], "columns": "atom | place at x = 0, in Å from the defect's middle | move to x = 1, in Å | moments at x = 0 and 1, in μB | Bader charges likewise", "nearest_atoms": ["S1 | 0.95 0.71 -0.54 | 0.05 0.05 0.00 | 0.08 0.00 | -1.03 -1.04", "Ga1 | -1.34 -0.73 -1.21 | 0.01 -0.07 0.23 | 0.35 0.00 | 1.44 1.27", "Ga2 | -1.34 -2.35 1.81 | 0.10 0.27 -0.45 | 0.11 0.00 | 1.93 1.51", "Ga3 | 2.01 0.80 1.37 | 0.02 0.01 0.01 | 0.01 0.00 | 1.85 1.84", "Ga4 | -1.37 0.97 1.90 | 0.00 -0.02 0.00 | 0.06 0.00 | 1.97 1.97", "Ga5 | 1.84 -0.84 -1.98 | -0.02 0.00 0.02 | 0.01 0.00 | 1.96 1.95", "Ga6 | 1.81 2.41 -1.95 | 0.01 0.01 0.01 | 0.02 0.00 | 1.96 1.96", "O1 | -1.50 -0.70 3.02 | 0.01 0.06 0.03 | 0.02 0.00 | -1.34 -1.34", "O2 | -0.10 -0.79 -2.65 | -0.01 -0.02 0.09 | 0.02 0.00 | -1.34 -1.34", "O3 | -3.18 -2.22 1.34 | -0.01 0.00 0.02 | 0.02 0.00 | -1.34 -1.33", "O4 | -2.39 -2.23 -1.52 | -0.03 -0.03 -0.05 | 0.07 0.00 | -1.32 -1.34", "O5 | -1.46 -3.76 3.14 | 0.01 -0.04 -0.04 | 0.00 0.00 | -1.35 -1.34", "Ga7 | 0.43 -3.77 3.81 | -0.06 0.03 -0.06 | 0.00 0.00 | 2.04 2.05", "Ga8 | -1.29 -5.32 1.69 | -0.02 0.07 0.02 | 0.00 0.00 | 2.05 2.05"]}, "curves_in_HSE06": {"columns": "x | Q in u½Å | the cell's energy in eV above its own minimum, of S_O–v_O(+1) | of S_O–v_O(0). Brackets mark a point that the curve leaves out, as one charge's electrons are changing their state there or before it, and a dash one that wasn't obtained.", "points": ["-0.84 | -4.47 | 2.672 | (4.201)", "-0.68 | -3.58 | 1.462 | (2.954)", "-0.49 | -2.60 | 0.654 | (2.067)", "-0.30 | -1.58 | 0.205 | (1.477)", "0.00 | 0.00 | 0.000 | 0.915", "0.20 | 1.06 | 0.068 | 0.642", "0.40 | 2.12 | 0.246 | 0.406", "0.60 | 3.18 | 0.517 | 0.206", "0.80 | 4.24 | 0.879 | 0.059", "1.00 | 5.30 | 1.341 | 0.000", "1.32 | 6.99 | 2.324 | 0.216", "1.51 | 8.02 | 3.111 | 0.646", "1.71 | 9.09 | (4.139) | 1.455", "1.90 | 10.06 | – | 2.669"]}, "host_crystal": {"primitive_cell_Å": ["0.0000 3.0398 0.0000", "-1.3888 0.0000 5.6410", "6.1283 -1.5199 0.0022"], "supercell_matrix": [[-2, -2, -1], [-4, 1, 0], [1, -1, -2]], "nearest_image_Å": 12.6, "means_over_directions_in_r²SCAN": {"optical_permittivity": 3.78, "static_permittivity": 11.0, "mean_longitudinal_optical_phonon_meV": 80}, "masses_of_one_band_and_valley_in_HSE06": {"electron": {"density_of_states": 0.27, "harmonic_mean": 0.27}, "hole": {"density_of_states": 3.7, "harmonic_mean": 3.6}}}, "notes_on_the_results": {"notes_with_values_in_HSE06_unless_they_name_another_method": ["S_O–v_O(+1) is never the lowest charge (a negative U), by at least 0.59 eV: +2 and 0 are equal at 3.01 eV from the valence band's edge, though their lowest states and its own aren't all on one kind of site.", "This S_O–v_O(0) lies 0.54 eV above the lowest that was found at that charge, which lies on site 1 of O's 3 kinds (3 Ga at a mean 1.91 Å in the crystal) and site 3 of O's 3 kinds (3 Ga at a mean 1.87 Å in the crystal). The level between the two charges' lowest states, which needs a change of site, is at 2.42 eV from the valence band's edge.", "In DD-r²SCAN and HISS an atom moves by over 0.6 Å, so one straight vibration describes the change only roughly."]}, "run_times": ["HSE06 relaxation and search for lower electronic states in our DFT code, 4 runs (169 atoms): 23 to 26 s each on one H100.", "HSE06 in our DFT code: both charges' relaxations, the points of both curves, and the searches for lower electronic states (169 atoms): 184 s on one H100.", "HSE06 relaxation of the perfect supercell, and band edges in the primitive cell, in our DFT code (170 atoms): 19 s on one H200.", "HSE06 electron–phonon couplings with the band edges in our DFT code (169 atoms): 151 s on one H100.", "DD-r²SCAN in our DFT code: both charges' relaxations, the points of both curves, and the searches for lower electronic states (169 atoms): 299 s on one H100.", "DD-r²SCAN relaxation of the perfect supercell, and band edges in the primitive cell, in our DFT code (170 atoms): 17 s on one H200.", "HISS in our DFT code: both charges' relaxations, the points of both curves, and the searches for lower electronic states (169 atoms): 254 s on one H100.", "HISS relaxation of the perfect supercell, and band edges in the primitive cell, in our DFT code (170 atoms): 51 s on one H200.", "r²SCAN in our DFT code: both charges' relaxations, the points of both curves, and the searches for lower electronic states (169 atoms): 784 s on 32 vCPUs (Intel Xeon 6975P-C).", "r²SCAN relaxation of the perfect supercell, and band edges in the primitive cell, in our DFT code (170 atoms): 20 s on 32 vCPUs (AMD EPYC)."]}